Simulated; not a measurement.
{"formula": "LiBiOS", "space_group": "Pca2_1", "property": "effective masses", "method": {"name": "r²SCAN+rVV10 without spin–orbit coupling or phonons, as the bare bands' conductivity masses, averaged over each edge's carriers at 300 K", "program": "The DFT code and BoltzTraP2 26.3.1", "known_error": "Our tests don't cover masses that fail their checks, or that are from a gap under 0.1 eV."}, "notes": ["The remaining notes are on the crystal's structure and ground state.", "The ground state's two gaps alone don't show whether spin–orbit coupling has inverted the bands.", "Without spin–orbit coupling, the gap in r²SCAN+rVV10 of a compound of Pb, Bi or Po can be far wider than the real one, as it is in PbTe and Bi₂Te₃.", "With spin–orbit coupling a gap in r²SCAN+rVV10 is usually too narrow, unless the bands are inverted, so it needn't be nearer the real one than the gap without."], "caution": "Some of these results are doubtful; see the notes after them.", "structure": {"cell": {"a": 5.662, "b": 9.32, "c": 5.615}, "sites": [["Li", "4a", 0.1592, 0.0306, 0], ["Bi", "4a", 0.0105, 0.3025, 0.3362], ["O", "4a", 0.0535, 0.0855, 0.3229], ["S", "4a", 0.0084, 0.6754, 0.3448]], "relaxed_in": "r²SCAN+rVV10", "starting_structure": "a calculated one from the Open Quantum Materials Database"}, "values": {"electron_mass_mₑ": null, "hole_mass_mₑ": null}, "ground_state": {"method": "r²SCAN+rVV10", "program": "dft", "energy_above_hull_meV_per_atom": 55, "magnetic_order": "none"}, "notes_on_the_results": {"notes": ["Carrier masses, by BoltzTraP2 on the DFT code's bands in r²SCAN+rVV10 without spin–orbit coupling, whose gap is 1.16 eV. They are averaged over the carriers in all of a band edge's valleys at 300 K, with one relaxation time. Below, k is in the reciprocal axes of the conventional cell. The figures in these notes are only a guide, and aren't given as values.", "Electrons, whose edge lies at the zone-boundary point k = (0.5, 0, 0.5): 0.12 mₑ along a, 0.17 along c and 14.3 along b, with a harmonic mean of 0.22. Within the layers the mass runs from 0.12 mₑ along a to 0.17 along c, with a harmonic mean of 0.14. Their density-of-states mass, with all bands and valleys, is 1.27 mₑ. At the edge's own wavevector, the next band lies 0.02 eV higher. Among the states within 0.1 eV of the edge, that vertical distance falls to zero.", "Holes, whose edge lies at a point near k = (0.48, 0.5, 0.48): 0.12 mₑ along c, 0.13 along a and 7.47 along b, with a harmonic mean of 0.19. Within the layers the mass runs from 0.12 mₑ along c to 0.13 along a, with a harmonic mean of 0.13. Their density-of-states mass, with all bands and valleys, is 1.06 mₑ. At the edge's own wavevector, the next band lies 0.06 eV lower. Among the states within 0.1 eV of the edge, that vertical distance falls to zero.", "The interpolation failed our checks on a uniform k-mesh of 192 points, so these masses are from one of 1,386, with any finer points near the band edges.", "These masses aren't settled, since they fail our usual checks: an interpolated band edge lies 16 meV from the calculated one."]}, "run_times": {"this_property": ["r²SCAN+rVV10 single point with band energies, 28 runs (16 atoms, 36 k-points): from 9 s (bands at 48 k-points) to 4.1 min (bands at 1,187 k-points) on 16 vCPUs, summing to 27 min.", "r²SCAN+rVV10 single point with band energies, 3 runs (16 atoms, 36 k-points): from 20 s to 21 s (both of those: bands at 2 k-points) on 4 vCPUs (Intel Xeon), summing to 61 s.", "BoltzTraP2, band interpolation and Boltzmann transport (16 atoms, 8 bands, 669 irreducible k-points): 23 s on 4 vCPUs (AMD EPYC).", "BoltzTraP2, band interpolation and Boltzmann transport, 2 runs (16 atoms, 8 bands): 83 s (1,852 irreducible k-points) and 12 min (5,204 irreducible k-points) on 32 vCPUs (AMD EPYC).", "Together these used 14 vCPU-hours."]}}